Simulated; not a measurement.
{"material": "amorphous Al₅₅Si₄₅ oxide", "nominal_atomic_percent": {"Al": 20.18, "O": 63.3, "Si": 16.51}, "how_its_cells_were_made": "The learned potential PET-MAD-S 1.6 cooled 6 melts of about 99 atoms (starting temperature 3800 to 4000 K) at 83 to 87 K/ps, with its pressure corrected to DFT's, to 45% of their starting temperature, and then to 300 K in a few ps. VASP, in r²SCAN+rVV10 without spin, then relaxed each glass's atoms and volume at 0 K. Springs kept the hot anions from pairing. So fast a quench leaves more disorder than a real glass has, and the composition may really crystallise or unmix.", "cell": "Number 5 of 6. One cell's values scatter about the glass's.", "atoms_in_the_cell": {"Al": 20, "O": 64, "Si": 17}, "structure": {"method": "A learned potential's quench, last relaxed in r²SCAN+rVV10 by our DFT code.", "cubic_cell_side_angstrom": 10.975, "positions_angstrom": {"Al": [[7.24, 4.34, 2.97], [8.55, 7.61, 3.14], [9.51, 0.9, 6.2], [0.35, 9.49, 6.22], [3.23, 0.88, 2.73], [8.12, 1.69, 8.6], [8.7, 0.69, 0.5], [0.64, 6.03, 6.4], [3.63, 8.71, 3.82], [2.47, 6.02, 3.37], [6.35, 0.63, 6.45], [10.12, 3.17, 7.38], [1.4, 2.39, 9.87], [1.15, 10.33, 2.56], [1.35, 5.01, 8.86], [10.03, 3.61, 4.64], [7.12, 2.11, 4.39], [8.84, 9.09, 7.05], [7.16, 3.44, 10.84], [8.88, 5.72, 1.4]], "O": [[4.56, 0.99, 1.69], [3.6, 9.81, 8.06], [2.96, 3.21, 9.54], [8.27, 2.05, 10.32], [10.2, 7.23, 3.54], [7.81, 4.31, 1.24], [8.3, 3.48, 4.22], [5.49, 2.94, 10.78], [8.24, 3.35, 7.76], [6.11, 7.8, 7.92], [7.92, 1.18, 5.63], [1.6, 10.59, 6.51], [1.86, 7.68, 3.28], [7.11, 0.55, 1.11], [0.89, 3.1, 0.63], [8.75, 7.56, 1.31], [5.76, 4.88, 3.69], [1.22, 8.87, 9.56], [8.12, 5.92, 3.02], [9.7, 1.36, 7.9], [5.25, 9.13, 3.41], [10.49, 5.31, 1.1], [3.16, 3.07, 6.27], [9.87, 7.67, 10.02], [9.95, 1.38, 1.53], [2.83, 10.17, 3.06], [5.69, 2.19, 5.53], [6.51, 2.61, 2.74], [6.87, 5.43, 7.07], [6.48, 0.41, 3.6], [0.41, 6.51, 8.23], [3.16, 10.2, 10.62], [6.43, 9.99, 5.76], [1.92, 5.29, 4.92], [5.42, 3.51, 8.26], [7.3, 4.73, 9.66], [4.38, 5.35, 5.85], [7.91, 9.67, 8.34], [1.11, 0.69, 10.01], [6.15, 7.11, 5.27], [7.87, 9.05, 3.69], [3.47, 1.95, 4.02], [1.59, 5.44, 10.48], [2.13, 5.23, 7.3], [0.87, 9.79, 0.97], [1.43, 1.15, 2.36], [4.1, 0.52, 6.22], [5.58, 9.81, 9.68], [10.92, 3.28, 3.16], [0.63, 7.72, 5.66], [7.32, 8.08, 10.29], [9.1, 10.02, 0.07], [10.5, 8.84, 7.71], [4.28, 1.14, 9.19], [3.37, 8.95, 5.53], [0.4, 3.47, 8.7], [9.71, 10.19, 5.94], [8.37, 7.55, 6.49], [0.34, 9.65, 3.98], [6.68, 1.0, 8.06], [4.03, 6.8, 3.71], [10.44, 4.71, 6.13], [10.43, 2.31, 5.76], [2.05, 5.05, 2.05]], "Si": [[4.56, 2.72, 9.47], [8.76, 8.47, 10.92], [1.01, 4.84, 0.86], [6.88, 7.0, 6.72], [6.69, 8.87, 9.02], [0.22, 2.25, 1.97], [6.9, 4.29, 8.18], [1.53, 10.17, 10.53], [0.05, 7.96, 8.96], [4.07, 1.98, 5.47], [3.16, 10.16, 6.55], [0.47, 8.03, 4.02], [6.5, 9.77, 4.15], [4.18, 10.53, 9.4], [5.17, 6.02, 4.59], [6.08, 1.13, 2.12], [2.98, 4.65, 6.06]]}}, "density": {"method": "The volume that VASP's r²SCAN+rVV10 gave after the learned potential's quench.", "known_error": "It was 4% from the measured density (root mean square) in 45 oxide glasses and dense films.", "g_per_cm3": 2.56}, "thermal_conductivity": {"method": "Calculated by the harmonic theory of Allen and Feldman, in r²SCAN+rVV10 without spin, by our plane-wave PAW DFT code. That relaxed the cell's atoms again at its volume, to 0.003 eV/Å, and found its force constants by perturbation theory, at 500 eV and Γ. They were interpolated to 4×4×4 wavevectors, with the long-ranged forces of the Born charges. A mode's diffusivity sums its couplings to the others by the heat flux, and we gave that sum's delta function a Gaussian's standard deviation of 1.5 meV, which is four spacings of the lower half of the modes. The modes have Bose–Einstein statistics, and the structure is frozen at every temperature. Anharmonicity, the long free paths of sound waves, any electrons' heat and a film's interfaces are left out.", "known_error": "It usually reads low, and it failed its check on films. For about 55 bulk oxide glasses at room temperature, it gave a median 0.8 of the measured value, and 0.65 to 1.1 for eight in ten. About a quarter of those were measured as diffusivities, which we multiplied by our own heat capacities. For 19 oxide and nitride films the median was 0.8 too, but that range was 0.5 to 1.6, and it predicted the changes between one laboratory's films no better than assuming none. In–Zn and In–Ga–Zn oxides read 0.45 to 0.75, and no oxide of Hf or Zr could be checked. Other temperatures are nearly unchecked, and the cold values can be much lower still, as Si₃N₄'s was at 100 K.", "cautions": ["Some of these results are doubtful; see the notes after them."], "at_300_k_w_per_m_k": 1.05, "along_x_y_and_z_at_300_k_w_per_m_k": [1.06, 1.12, 0.965], "by_temperature_w_per_m_k": {"100 K": 0.482, "150 K": 0.695, "200 K": 0.849, "250 K": 0.962, "300 K": 1.05, "400 K": 1.16, "500 K": 1.22, "600 K": 1.27}, "notes_on_the_results": {"cautions": ["In this cell, some interpolated modes away from Γ are imaginary, and are left out."]}}, "dielectric_response": {"method": "Perturbation theory in r²SCAN+rVV10 by our DFT code, on a shifted 2×2×2 mesh, with the ions' part from the harmonic modes at Γ. One soft mode can dominate that part in a cell.", "known_error": "These weren't themselves checked against measurements. In 356 oxide cells both constants were a median 2% above those of a method in VASP, whose static constant erred by about 25% against measured oxides. That one was 1.6 to 1.8 times too high for five of nine films with much La or Zr, and only 0.4 to 0.6 of the four highest measured constants, those of Nb₂O₅, SrTa₂O₆, LaLuO₃ and a bismuth borate.", "electronic_dielectric_constant": 2.4, "static_dielectric_constant": 6.39, "mean_born_charges_e": {"Al": 2.69, "O": -1.68, "Si": 3.16}}, "run_times": ["r²SCAN+rVV10 relaxation, perturbation theory with a field and Allen–Feldman sums in our DFT code (101 atoms): 349 s on 16 vCPUs (AMD EPYC)."]}